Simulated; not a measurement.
{"formula": "AgInTiS3", "space_group": "Cmcm", "property": "surface energy and work function", "of": {"face": "(0 0 1)", "termination": "half a plane of AgInS, with S at 2.12 Å beneath it as cut"}, "method": {"name": "r²SCAN on a slab", "program": "dft", "known_error": "In our r²SCAN tests, work functions were 0.2 eV too low on average and up to 0.7 (37 faces of 16 crystals), and five elements' mean surface energies within 21% of measurement; compounds' are untested."}, "notes": ["The surface stress is rough: in our test on one face of a metal, it went from 0.8 to 1.9 N/m with the mesh and the thickness.", "The cut leaves half of one plane on each side, and a face that ends in a whole plane can have very different values.", "The cut breaks 3.7 Ag–S (2.48 Å), 3.7 In–S (2.86 Å) and 3.7 Ti–S (2.49 Å) bonds per nm², for the two new faces together.", "The slab is bare and stoichiometric. A learned potential (PET-OMat) chose its cut and starting positions, from which r²SCAN relaxed it. A reconstruction may have been missed, and no other thickness was tried.", "The remaining notes are on the crystal's structure and ground state.", "r²SCAN puts Cu's and Ag's filled d levels too high, so such a compound's gap is typically 0.6 to 1.1 eV too narrow, and can close."], "caution": "Some of these results are doubtful; see the notes after them.", "structure": {"cell": {"a": 3.495, "b": 15.284, "c": 9.709}, "sites": [["Ag", "4c", 0, 0.3066, 0.25], ["In", "4c", 0, 0.6625, 0.25], ["Ti", "4a", 0, 0, 0], ["S", "4c", 0, 0.0356, 0.25], ["S", "8f", 0, 0.3915, 0.0318]], "relaxed_in": "r²SCAN", "starting_structure": "a calculated one from the Open Quantum Materials Database", "slab": {"atoms": 48, "thickness_A": 19.4, "surface_cell": {"a": 3.49, "b": 15.28, "gamma": 90.0}}}, "values": {"surface_energy_J_per_m2": 0.33, "work_function_eV": null, "tensile_surface_stress_averaged_over_directions_N_per_m": 0.6, "outer_atoms_move_out_from_slab_middle_A": {"Ag": -0.51, "In": -0.17, "S": 0.24}}, "ground_state": {"method": "r²SCAN", "program": "dft", "energy_above_hull_meV_per_atom": 97, "magnetic_order": "none"}, "notes_on_the_results": {"notes": ["The crystal has next to no gap, but the slab has one of 0.48 eV, and its Fermi level is taken at the middle of that. So its levels are unreliable, and aren't given as values.", "The atoms of so soft a crystal can stay where the learned potential left them, with forces under the limit, so the outer atoms' moves are unsure."]}, "run_times": {"this_property": ["The learned potential PET-OMat, first guess at the structure, which DFT may not use (12 atoms): 8 s on 4 vCPUs (AMD EPYC).", "The learned potential PET-OMat, screening and relaxations of candidate slabs, 3 runs (at most 128 atoms): from 60 s (1 face) to 9.3 min (14 faces) on 16 vCPUs (AMD EPYC), summing to 12 min.", "r²SCAN relaxation in a fixed cell, 3 runs (cell with vacuum): from 32 s (24 atoms, 44 k-points, 5 steps) to 3.8 min (48 atoms, 33 k-points, 14 steps) on 16 vCPUs (Intel Xeon), summing to 5.2 min.", "r²SCAN single point, 6 runs: from 12 s (12 atoms, 768 k-points) to 3.0 min (48 atoms, 64 k-points, cell with vacuum) on 16 vCPUs, summing to 6.0 min.", "r²SCAN single point with band energies (48 atoms, 64 k-points, bands at 23 k-points, cell with vacuum): 2.8 min on 16 vCPUs (Intel Xeon).", "Together these used 7.0 vCPU-hours.", "These runs were for 3 cuts of its faces together."]}}